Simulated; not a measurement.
{"formula": "Ti3Ru4Al", "space_group": "I4/mmm", "property": "Mössbauer parameters", "of": {"nucleus": "99Ru"}, "method": {"name": "r²SCAN", "program": "dft", "known_error": "In our tests its isomer shifts missed 11 measured ones by 0.06 mm/s on average, of a range of 1.9."}, "notes": ["The parameters are for atoms at rest. Velocities are for the γ ray of 89.4 keV. The coupling is eQVzz, for the excited level's tabulated quadrupole moment Q of +231 mb (Stone, IAEA, INDC(NDS)-0833, 2021).", "The isomer shift is against Ru metal, from the density at the nucleus by a straight line that is fitted to the measured shifts of 11 sites. Four of those are complex ions, which we calculated in salts of our own choice. We haven't compared this nucleus's calculated couplings with measured ones."], "structure": {"cell": {"a": 4.304, "c": 12.192}, "sites": [["Ti", "2a", 0, 0, 0], ["Ti", "4e", 0, 0, 0.2537], ["Ru", "8g", 0, 0.5, 0.1258], ["Al", "2b", 0, 0, 0.5]], "relaxed_in": "r²SCAN", "starting_structure": "a guess, made by putting other elements into another crystal's structure, and relaxing or resizing it with learned potentials"}, "values": {"sites": {"Ru": {"isomer_shift_mm_per_s": -0.1, "quadrupole_coupling_mm_per_s": 0.21, "Vzz_1e21_V_per_m2": 2.71, "asymmetry": 0.2, "Vzz_axis": "at right angles to c"}}}, "ground_state": {"method": "r²SCAN", "program": "dft", "energy_above_hull_meV_per_atom": 0, "magnetic_order": "none"}, "notes_on_the_results": {"notes": ["By Löwdin's projections, Ru's d orbitals hold 7.48 electrons, and dxy + dx²−y² − (dxz + dyz)/2 − dz² is +0.03, with z along the axis of Vzz. These counts move charge from anions to cations, so they compare only between sites with like neighbours, and to about 0.03 electron. A positive imbalance makes Vzz more positive, but uneven p orbitals, which aren't counted, often outweigh it."]}, "run_times": {"this_property": ["r²SCAN single point with electric field gradients (8 atoms, 4,000 k-points): 17 s on 16 vCPUs (AMD EPYC).", "r²SCAN single point with electric field gradients (8 atoms, 1,728 k-points): 15 s on 4 vCPUs (AMD EPYC).", "r²SCAN single point (8 atoms, 800 k-points): 18 s on 4 vCPUs (AMD EPYC).", "Together these used 6.7 vCPU-minutes."]}}